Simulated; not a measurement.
{"formula": "RbBaAlH6", "space_group": "F-43m", "property": "effective masses", "method": {"name": "r²SCAN without spin–orbit coupling or phonons, as the bare bands' conductivity masses, averaged over each edge's carriers at 300 K", "program": "The DFT code and BoltzTraP2 26.3.1", "known_error": "In our tests against HSE06 with spin–orbit coupling, r²SCAN's mean masses were 8% off for the electrons of 12 semiconductors and 13% off for the holes of nine, which were mostly too light."}, "notes": ["The distance to the next band is the least at one k-point, among the states within 0.1 eV of the edge.", "The remaining notes are on the crystal's structure and ground state.", "The gap in r²SCAN is typically 20 to 30% too narrow, by our tests."], "values": {"electron_mass_mₑ": 0.43, "electron_density_of_states_mass_mₑ": 0.42, "effective_density_of_conduction_states_at_300_K_per_cm3": 6.9e+18, "conduction_bottom_at": "Γ", "distance_to_the_next_conduction_band_eV": 3.03, "hole_mass_mₑ": 0.99, "hole_density_of_states_mass_mₑ": 2.0, "effective_density_of_valence_states_at_300_K_per_cm3": 6.9e+19, "valence_top_at": "X", "distance_to_the_next_valence_band_eV": 1.12}, "structure": {"cell": {"a": 8.032}, "sites": [["Rb", "4a", 0, 0, 0], ["Ba", "4b", 0.5, 0.5, 0.5], ["Al", "4c", 0.25, 0.25, 0.25], ["H", "24g", 0.0322, 0.25, 0.25]], "relaxed_in": "r²SCAN", "starting_structure": "a calculated one, made by putting other elements into a structure from the Materials Project or the Crystallography Open Database and relaxing it with the learned potential PET-OMat"}, "ground_state": {"method": "r²SCAN", "program": "dft", "energy_above_hull_meV_per_atom": 0, "magnetic_order": "none"}, "run_times": {"this_property": ["r²SCAN single point with band energies, 4 runs (9 atoms, 4×4×4 k-mesh): from 4 s (bands at 8 k-points) to 8 s (bands at 83 k-points) on 4 vCPUs (AMD EPYC), summing to 22 s.", "r²SCAN single point with band energies, 2 runs (9 atoms, 4×4×4 k-mesh, bands at 320 k-points): 5 s each on 16 vCPUs (Intel Xeon).", "BoltzTraP2, band interpolation and Boltzmann transport (9 atoms, 2 bands, 162 irreducible k-points): 7 s on 4 vCPUs (Intel Xeon).", "Together these used 4.6 vCPU-minutes."]}}